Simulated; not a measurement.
{"formula": "MgGa2SnO6", "space_group": "R3", "property": "Seebeck coefficient against doping and temperature", "of": {"carriers": "electrons"}, "method": {"name": "Boltzmann equation at a constant relaxation time, on r²SCAN's bands with spin–orbit coupling", "program": "The DFT code and BoltzTraP2 26.3.1", "known_error": "In our only tests with gaps over 1 eV in r²SCAN, on three oxides and TiCoSb, whose gaps reach 2.2 eV, it fell short of all 14 measured coefficients, typically by a third."}, "notes": ["BoltzTraP2 interpolated the bands from 272 k-points that symmetry leaves distinct, and misses further points near the edges by about 1 meV.", "Each mass is that of one parabolic band with as many electrons and the same conductivity or Seebeck coefficient.", "The values without an axis are for grains of all orientations side by side.", "While one sign of carrier conducts, the coefficient depends on how the relaxation time changes with energy, and not on its length. The second set of values has scattering in proportion to the density of states, which in doped crystals missed measurements by more, nearly always falling short, and sometimes had the wrong sign.", "The highest power factor is sought among the dopings of 10¹⁷ to 10²¹ per cm³ that give the coefficient the carriers' own sign, and leave the Fermi level within 0.5 eV of the gap.", "Doping only moves the Fermi level in the static crystal's bands, which is crude at 10²¹ per cm³. Phonon drag and polarons are left out, and whether the crystal can be so doped or so heated isn't calculated.", "The remaining notes are on the crystal's structure and ground state.", "The gap in r²SCAN is typically 20 to 30% too narrow, by our tests."], "caution": "Some of these results are doubtful; see the notes after them.", "structure": {"cell": {"a": 5.12, "c": 13.753}, "sites": [["Mg", "3a", 0, 0, 0], ["Ga", "3a", 0, 0, 0.2129], ["Ga", "3a", 0, 0, 0.7105], ["Sn", "3a", 0, 0, 0.5014], ["O", "9b", 0.0378, 0.3553, 0.7733], ["O", "9b", 0.0427, 0.6855, 0.2727]], "relaxed_in": "r²SCAN", "starting_structure": "a calculated one from the Alexandria database"}, "values": {"net_doping_per_cm3": [1e+18, 1e+19, 1e+20, 1e+21], "seebeck_coefficient_microvolt_per_K": {"300 K": [-327, -147, -40, null], "600 K": [-417, -226, -77, null], "900 K": [-471, -277, -110, null]}, "seebeck_coefficient_with_scattering_by_density_of_states_microvolt_per_K": {"300 K": [-279, -109, -22, null], "600 K": [-367, -180, -46, null], "900 K": [-419, -227, -70, null]}, "seebeck_coefficient_by_axis_microvolt_per_K": {"a": {"300 K": [-327, -147, -40, null], "600 K": [-417, -226, -77, null], "900 K": [-471, -277, -110, null]}, "c": {"300 K": [-327, -146, -39, null], "600 K": [-417, -226, -77, null], "900 K": [-471, -276, -110, null]}}, "conductivity_over_relaxation_time_1e18_per_ohm_m_s": {"300 K": [0.1, 0.99, 9.0, null], "600 K": [0.097, 0.96, 8.8, null], "900 K": [0.094, 0.93, 8.7, null]}, "conductivity_over_relaxation_time_by_axis_1e18_per_ohm_m_s": {"a": {"300 K": [0.1, 1.0, 9.1, null], "600 K": [0.098, 0.97, 9.0, null], "900 K": [0.095, 0.94, 8.8, null]}, "c": {"300 K": [0.099, 0.97, 8.8, null], "600 K": [0.095, 0.94, 8.6, null], "900 K": [0.092, 0.91, 8.4, null]}}, "fermi_level_above_the_conduction_band_bottom_eV": {"300 K": [-0.03, 0.05, 0.27, null], "600 K": [-0.12, 0.01, 0.26, null], "900 K": [-0.23, -0.04, 0.24, null]}, "conductivity_mass_in_electron_masses": {"300 K": [0.28, 0.28, 0.31, null], "600 K": [0.29, 0.29, 0.32, null], "900 K": [0.3, 0.3, 0.33, null]}, "seebeck_mass_in_electron_masses": {"300 K": [0.27, 0.27, 0.29, null], "600 K": [0.28, 0.28, 0.29, null], "900 K": [0.28, 0.28, 0.29, null]}, "highest_power_factor_over_relaxation_time_1e10_W_per_m_K2_s": {"300 K": 2.1, "600 K": 5.9, "900 K": 11}, "doping_at_that_power_factor_per_cm3": {"300 K": 1e+19, "600 K": 4e+19, "900 K": 7e+19}, "seebeck_coefficient_at_that_power_factor_microvolt_per_K": {"300 K": -129, "600 K": -134, "900 K": -136}, "gap_of_these_bands_eV": 3.28}, "ground_state": {"method": "r²SCAN", "program": "dft", "energy_above_hull_meV_per_atom": 59, "magnetic_order": "none"}, "notes_on_the_results": {"notes": ["The bands have a gap of 3.28 eV, against a gap of 3.28 eV without spin–orbit coupling.", "Within 0.3 eV of their bottom, the conduction bands have minima at Γ (one valley).", "A null Seebeck coefficient at one doping is where the Fermi level would lie over 0.5 eV beyond the gap, which wasn't calculated."]}, "run_times": {"this_property": ["r²SCAN+SOC single point with band energies, 3 runs (10 atoms, 98 k-points): from 14 s (bands at 27 k-points) to 34 s (bands at 211 k-points) on 16 vCPUs (Intel Xeon), summing to 67 s.", "BoltzTraP2, band interpolation and Boltzmann transport (10 atoms, 20 bands, 272 irreducible k-points): 15 s on 4 vCPUs (AMD EPYC).", "BoltzTraP2, band interpolation and search for valleys (10 atoms, 20 bands, 272 irreducible k-points): 7 s on 4 vCPUs (AMD EPYC).", "Together these used 19 vCPU-minutes."]}}